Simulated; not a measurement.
{"formula": "AgVO2(SeO3)", "space_group": "Pbcm", "property": "Bader charges", "method": {"name": "r²SCAN, with Bader's analysis of the density", "program": "our DFT code", "known_error": "In our tests on over 100 crystals, our DFT code's and VASP's mean charges of an element differed by 0.01 e in the median, and by about 0.3 e at most, in perchlorates, where our DFT code's match a calculation with all the electrons."}, "notes": ["Sites are numbered by element in the order of the structure's list, and are given only where an element's atoms differ by 0.05 e or more.", "A Bader charge is not an oxidation state: in a salt it's usually smaller, and in an alloy it also counts how the atoms share the space.", "Our own script averages the atoms' charges, and gives any maximum of the density on a bond between two like atoms of a non-metal or metalloid to those atoms.", "The remaining notes are on the crystal's structure and ground state.", "r²SCAN puts Cu's and Ag's filled d levels too high, so such a compound's gap is typically 0.8 to 1.5 eV too narrow, and can close."], "values": {"mean_charges_e": {"Ag": 0.71, "V": 2.33, "Se": 2.1, "O": -1.03}, "charges_of_unlike_sites_e": {"O1": -1.01, "O2": -1.09, "O3": -0.82, "O4": -1.11}, "mean_basin_volumes_Å3": {"Ag": 18.7, "V": 6.7, "Se": 15.1, "O": 13.7}}, "structure": {"cell": {"a": 4.145, "b": 20.187, "c": 5.22}, "sites": [["Ag", "4d", 0.1274, 0.0171, 0.25], ["V", "4d", 0.0517, 0.6927, 0.25], ["Se", "4d", 0.3077, 0.3791, 0.25], ["O", "4c", 0.0403, 0.25, 0], ["O", "4d", 0.3882, 0.4607, 0.25], ["O", "4d", 0.4358, 0.6876, 0.25], ["O", "8e", 0.0384, 0.1196, 0.0046]], "relaxed_in": "r²SCAN", "starting_structure": "a calculated one from the Materials Project"}, "ground_state": {"method": "r²SCAN", "program": "our DFT code", "energy_above_hull_meV_per_atom": 0, "magnetic_order": "none"}, "run_times": {"this_property": ["Our DFT code, r²SCAN single point with Bader charges (32 atoms, 96 k-points): 21 s on 16 vCPUs (AMD EPYC)."]}}